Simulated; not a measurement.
{"formula": "MoO3", "space_group": "P6_3/m", "property": "point defect", "of": {"defect": "F on O's site", "site": ["O", "6h", 0.0141, 0.2818, 0.25]}, "method": {"name": "HSE06 supercell at one k-point, with the atoms held where r²SCAN left them after a search in PBEsol, and corrected for its size", "program": "VASP 6.6.1, with our DFT code for the band gap and the permittivities, and pydefect 0.10.1 for the correction"}, "notes": ["Only the nearest neighbours are listed, so longer bonds may be left out.", "In such a compound of Mo, HSE06's gap may be too wide as well as too narrow, and the levels' depths err with it.", "The remaining notes are on the crystal's structure and ground state.", "In a wide-gap oxide of Ti, V, Nb, Ta, Mo or W, the gap in r²SCAN is typically 0 to 15% below the measured edge of absorption, by our tests."], "caution": "Some of these results are doubtful; see the notes after them.", "structure": {"cell": {"a": 10.745, "c": 3.692}, "sites": [["Mo", "6h", 0.1086, 0.461, 0.25], ["O", "6h", 0.0141, 0.2818, 0.25], ["O", "6h", 0.2153, 0.7155, 0.25], ["O", "6h", 0.5013, 0.422, 0.25]], "relaxed_in": "r²SCAN", "starting_structure": "a calculated one from the Open Quantum Materials Database"}, "values": {"host_band_gap_eV": 4.32, "stable_charges": [1, 0], "further_charges_may_be_stable": true, "transition_levels": [{"charges": "+1/0", "above_valence_band_eV": 2.68, "below_conduction_band_eV": 1.64}]}, "ground_state": {"method": "r²SCAN", "program": "our DFT code", "energy_above_hull_meV_per_atom": 45, "magnetic_order": "none"}, "notes_on_the_results": {"notes": ["Charges from +1 to −1 were calculated, in a supercell of 72 atoms whose images lie 10.7 Å apart. There, at one mean-value k-point, away from Γ, VASP relaxed eleven defect structures with PBEsol, and then, with r²SCAN, the best at each charge that the defect held. A relaxation stops, often at its first step in the second functional, once it is predicted to gain under 4 meV more in the first or 8 meV in the second, and that gain is counted. One that runs out of steps may have up to 50 meV left. The size correction (after Kumagai and Oba) uses a static permittivity of 7.7 to 15.1 by axis. Of three sites it is on the one that is lowest at a charge of +1, by 0.29 and 0.86 eV in PBEsol. Its other charges were started only there, and on another site its levels may differ.", "VASP then ran HSE06 on three of the defect's structures and on the perfect cell, with the atoms held. Those are the states that were stable in r²SCAN or might become so, and the hybrid hasn't tested any other charge. The valence-band top is the perfect cell's highest level, moved by r²SCAN's step from its k-point to the true top, and the gap of 4.3 eV is HSE06's by our DFT code.", "As the Fermi level rises through the gap, the defect's charge goes from +1 to 0. (+1/0) lies 2.68 eV above the valence-band top and 1.64 eV below the conduction-band bottom. No negative state was found to be stable in the gap (but no starting structure put a second electron into the first one's distortion).", "Counting from the valence-band top, the study from r²SCAN's energies, in the same gap, has (+1/0) at 2.48 eV. That study's energy at a charge of 0 isn't plain r²SCAN's, whose self-interaction tends to spread a carrier. The trapped electron's energy is taken from its orbital, as calculated in the same structure without that carrier.", "At a charge of +1, it has 1 Mo at 1.83 Å, where O had 1 Mo at 1.67 Å. At a charge of 0, with one unpaired electron and 68% of the atoms' spin on one Mo, it has 1 Mo at 1.87 Å, where O had 1 Mo at 1.67 Å.", "At a charge of +1, HSE06 leaves a force of 0.8 eV/Å, net of any in the perfect cell, on an atom, so that state might gain up to some tenths of an eV by relaxing. With self-interaction taken out, the study in r²SCAN traps an electron 1.84 eV from the conduction-band bottom, at a charge of 0. Methods can differ by half an eV or more on such a carrier, even on one structure.", "At a charge of −1 the extra electrons spread widely from each of the search's usual starting structures that settled in PBEsol, whose conduction band lies too low. So three distorted starting structures were relaxed again at a k-point where that band lies 0.08 eV higher. None gave a settled structure with those electrons localised in the gap. A DX centre isn't ruled out.", "The remaining notes are on the crystal's structure and ground state.", "The crystal lies 45 meV per atom above another structure of this formula, one from the Materials Project in space group P2_1/c.", "Another structure of this formula, a measured one (COD 9014987) in space group Pnma, lies 17 meV per atom below the crystal."], "on_the_method": {"known_error": "Twenty donors' levels were 0.13 eV from measured ones on average, but the eight deeper than 0.1 eV were 0.3 off and the worst 1.2."}}, "run_times": {"this_property": ["Our DFT code, r²SCAN single point (24 atoms, 54 k-points): 16 s on 4 vCPUs (Intel Xeon).", "Our DFT code, HSE06 single point with band energies, 2 runs (24 atoms, 20 k-points): 56 s (bands at 1 k-point) and 1.8 min (bands at 2 k-points) on 16 vCPUs (Intel Xeon).", "Our DFT code, r²SCAN single point with band energies (24 atoms, 72 k-points, bands at 4 k-points): 12 s on 4 vCPUs (Intel Xeon).", "Our DFT code, r²SCAN DFPT Γ-point phonons, permittivity and Born charges with their ground state (24 atoms, 54 k-points, further k-points of its own for the field's response): 58 s on 16 vCPUs (AMD EPYC).", "pydefect, finite-size charge corrections, 14 runs: 2 to 3 s each on 4 vCPUs (Intel Xeon), summing to 30 s.", "Its runs, timed or not, include those on the perfect crystal, and the semilocal search for the defect's structures."]}}